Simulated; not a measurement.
{"formula": "Ag(VO)2(PO4)2", "space_group": "P2_1/c", "property": "Bader charges", "method": {"name": "r²SCAN+U (U = 1 eV on V), with Bader's analysis of the density", "program": "our DFT code", "known_error": "In our tests on over 100 crystals, our DFT code's and VASP's mean charges of an element differed by 0.01 e in the median, and by about 0.3 e at most, in perchlorates, where our DFT code's match a calculation with all the electrons."}, "notes": ["Sites are numbered by element in the order of the structure's list, and are given only where an element's atoms differ by 0.05 e or more.", "A Bader charge is not an oxidation state: in a salt it's usually smaller, and in an alloy it also counts how the atoms share the space.", "Our own script averages the atoms' charges, and gives any maximum of the density on a bond between two like atoms of a non-metal or metalloid to those atoms.", "The remaining notes are on the crystal's structure and ground state.", "r²SCAN+U can choose the wrong magnetic order, or give one to a crystal that really has none.", "A U can give moments to a compound with one d electron that really has none, as it does the metal SrVO₃, and VO₂, whose ions really pair."], "values": {"mean_charges_e": {"Ag": 0.83, "V": 2.29, "P": 3.89, "O": -1.32}, "charges_of_unlike_sites_e": {"V1": 2.19, "V2": 2.39, "O1": -1.48, "O2": -1.5, "O3": -0.86, "O4": -0.74, "O5": -1.4, "O6": -1.4, "O7": -1.41, "O8": -1.43, "O9": -1.48, "O10": -1.49}, "mean_basin_volumes_Å3": {"Ag": 19.1, "V": 7.0, "P": 2.8, "O": 14.1}}, "structure": {"cell": {"a": 5.253, "b": 8.12, "c": 16.939, "beta": 92.33}, "sites": [["Ag", "4e", 0.0581, 0.2174, 0.1823], ["V", "4e", 0.1472, 0.6334, 0.5708], ["V", "4e", 0.4636, 0.0329, 0.3514], ["P", "4e", 0.3518, 0.0774, 0.8167], ["P", "4e", 0.3682, 0.235, 0.516], ["O", "4e", 0.1109, 0.0322, 0.8595], ["O", "4e", 0.138, 0.1462, 0.0124], ["O", "4e", 0.1859, 0.6887, 0.1101], ["O", "4e", 0.2298, 0.5764, 0.8203], ["O", "4e", 0.3219, 0.5055, 0.2344], ["O", "4e", 0.3414, 0.1104, 0.4469], ["O", "4e", 0.3473, 0.1359, 0.5937], ["O", "4e", 0.353, 0.2347, 0.3014], ["O", "4e", 0.3813, 0.6737, 0.4855], ["O", "4e", 0.4041, 0.5195, 0.6408]], "relaxed_in": "r²SCAN+U (U = 1 eV on V)", "starting_structure": "a measured one from the Crystallography Open Database"}, "ground_state": {"method": "r²SCAN+U", "program": "our DFT code", "energy_above_hull_meV_per_atom": 0, "magnetic_order": "antiferromagnetic"}, "run_times": {"this_property": ["Our DFT code, r²SCAN+U single point with Bader charges (120 atoms, 60 k-points, spin-polarised): 14 min on 32 vCPUs (AMD EPYC)."]}}